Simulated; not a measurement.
{"material": "amorphous Hf₈₂Zr₁₈ oxide", "family": "optical oxide films and glasses", "design": {"base": "Hf", "second": "Zr", "second_percent": 18, "third": null, "third_percent": 0, "fourth": null, "fourth_percent": 0}, "nominal_atomic_percent": {"Hf": 27.33, "O": 66.67, "Zr": 6.0}, "method": "One cell of this glass, which learned potentials quenched from the melt and DFT then relaxed. One cell's values scatter about the glass's. Springs kept the hot anions from pairing. So fast a quench leaves more disorder than a real glass has, and the composition may really crystallise or unmix. VASP then calculated the cells in r²SCAN+rVV10 at one k-point, without spin. A cell counts as relaxed if no force is over 0.15 eV/Å. A learned potential proposes how the ions follow a strain or a field, and directions in which it slides are pinned. That can leave one cell's modulus a fifth too high. The moduli are Voigt's averages, an upper bound. Neighbours are counted within 1.32 times the cation's usual distance to its three nearest anions, and their means are over the cations. The mean bond length averages each kind of bond's median. The formation energy is from the elements' crystals and molecules, whose runs had their own cutoff and k-meshes, with no correction. The electrons' responses are plain r²SCAN's. The spectrum is of independent electrons on a finer mesh, with the empty bands raised by HSE06's shift. Tauc's line is fitted where α is 30,000 to 200,000 per cm, and no gap is given where it ends well below the cells' lowest transitions. The index is at 633 nm, from ε∞ in a finite field, with that spectrum's dispersion.", "check_against_measurements": {"summary": "Against measurements on dense films and bulk glasses of oxides and oxynitrides, this method's mean error, and its root-mean-square error in a change, were: density 1% low and 5% (45 cases); Young's modulus 18% low and 21% (29 cases); index 1% high and 3% (34 cases); dielectric constant κ 3% low and 37% (76 cases); Tauc gap 13% low and 23% (31 cases, and 1 with no value). Over amorphous materials of all sorts, they were 1% high and 2% for 50 bond lengths, and 1% high and 13% for 53 coordination numbers. No formation energy or thermal conductivity was compared.", "properties": {"density": {"bar": "met", "least_change_taken_as_resolved": "12%"}, "Young's modulus": {"bar": "missed, with an error in a change of 21% (23% among films), against a bar of 11% and 64% for predicting no change", "least_change_taken_as_resolved": "26%"}, "refractive index": {"bar": "missed, with an error in a change of 4.1% among films, against a bar of 3.5% and 19% for predicting no change", "least_change_taken_as_resolved": "7%"}, "dielectric constant κ": {"bar": "missed, with an error in a change of 37% (45% among films), against a bar of 15% and 90% for predicting no change", "least_change_taken_as_resolved": "57%"}, "Tauc gap": {"bar": "missed, with an error in a change of 23%, against a bar of 9% and 39% for predicting no change", "least_change_taken_as_resolved": "26%"}, "mean bond length": {"bar": "missed, with an error in a change of 2.7% among films, against a bar of 2% and 22% for predicting no change", "least_change_taken_as_resolved": "4%"}, "mean coordination number": {"bar": "missed, with an error in a change of 13% (15% among films), against a bar of 10% and 69% for predicting no change", "least_change_taken_as_resolved": "17%"}}}, "atoms_in_the_cell": {"Hf": 27, "O": 66, "Zr": 6}, "density_g_per_cm3": 8.606, "youngs_modulus_gpa": 160.245, "mean_coordination": 6.424, "mean_bond_length_angstrom": 2.113, "formation_energy_ev_per_atom": -3.69, "static_dielectric_constant": 18.95, "refractive_index": 2.106, "tauc_gap_ev": 5.227, "bulk_modulus_gpa": 156.198, "shear_modulus_gpa": 60.287, "electronic_dielectric_constant": 4.3, "hse06_gap_between_levels_at_gamma_ev": 4.961, "failures": [], "structure_from_the_learned_potential": {"cubic_cell_side_angstrom": 10.761, "positions_angstrom": {"Hf": [[7.791, 3.695, 0.725], [4.279, 7.152, 7.365], [6.815, 9.541, 8.214], [9.823, 5.891, 1.869], [8.397, 0.001, 10.559], [6.921, 5.843, 9.179], [4.113, 4.55, 10.526], [6.986, 1.521, 6.674], [10.68, 2.417, 1.464], [10.059, 7.954, 4.736], [6.835, 8.973, 4.697], [4.163, 3.665, 7.677], [5.114, 1.168, 10.233], [9.693, 4.836, 7.01], [1.33, 0.272, 10.264], [2.485, 7.787, 10.693], [9.522, 9.645, 2.354], [1.286, 5.454, 4.815], [4.645, 9.232, 2.198], [10.392, 10.37, 7.385], [3.306, 0.222, 7.453], [3.054, 2.926, 2.183], [6.525, 1.23, 2.699], [4.745, 3.833, 4.621], [6.926, 5.9, 5.592], [2.251, 8.693, 5.334], [1.45, 1.914, 5.31]], "O": [[2.711, 1.507, 3.705], [1.983, 1.38, 1.305], [8.0, 3.949, 9.46], [2.696, 6.746, 6.098], [9.567, 7.664, 2.731], [6.142, 7.949, 2.933], [7.816, 5.423, 1.954], [8.243, 6.765, 10.244], [6.102, 5.048, 0.197], [7.957, 0.048, 1.831], [5.73, 7.612, 5.818], [4.157, 4.839, 1.897], [10.513, 6.267, 5.905], [2.123, 0.004, 5.684], [0.19, 2.006, 3.548], [7.515, 1.648, 4.664], [10.746, 5.032, 3.337], [0.331, 8.844, 6.287], [8.148, 7.348, 5.096], [3.336, 7.87, 8.989], [5.277, 2.885, 9.039], [3.312, 0.468, 9.59], [3.735, 9.113, 6.729], [2.68, 3.956, 9.01], [9.874, 4.241, 0.565], [2.529, 5.782, 10.634], [5.424, 2.678, 6.15], [4.989, 0.257, 1.399], [4.408, 7.532, 1.051], [10.738, 0.198, 1.332], [0.298, 6.684, 0.449], [1.41, 0.051, 8.146], [8.539, 2.87, 6.95], [3.24, 9.271, 3.629], [8.855, 9.049, 8.314], [0.296, 3.72, 5.665], [10.564, 6.037, 8.678], [5.08, 2.596, 3.149], [0.902, 8.941, 9.945], [2.924, 2.218, 6.792], [8.945, 1.95, 0.173], [8.714, 9.6, 4.242], [6.145, 7.698, 8.435], [8.445, 4.593, 5.083], [7.815, 5.653, 7.397], [6.515, 2.142, 0.783], [4.909, 5.129, 6.331], [8.636, 2.806, 2.546], [6.504, 10.221, 10.113], [2.603, 9.549, 1.121], [4.812, 5.497, 8.752], [7.096, 10.217, 6.318], [1.459, 3.845, 1.385], [10.376, 1.118, 6.108], [7.912, 0.879, 8.464], [0.41, 9.657, 3.655], [1.216, 7.326, 4.102], [5.916, 5.269, 3.912], [10.117, 0.332, 9.35], [10.744, 3.674, 8.273], [9.163, 9.041, 0.41], [2.774, 4.026, 4.358], [3.97, 2.67, 0.433], [5.795, 10.375, 3.695], [0.576, 2.322, 10.193], [5.352, 0.414, 7.939]], "Zr": [[9.952, 7.698, 9.696], [9.397, 2.392, 8.95], [0.896, 4.593, 10.004], [5.786, 6.117, 2.029], [1.848, 10.666, 2.725], [9.211, 2.81, 4.544]]}}, "structure_relaxed_by_dft": {"cubic_cell_side_angstrom": 10.741, "positions_angstrom": {"Hf": [[7.786, 3.685, 0.713], [4.266, 7.129, 7.355], [6.801, 9.525, 8.19], [9.8, 5.888, 1.844], [8.373, 0.015, 10.55], [6.916, 5.85, 9.176], [4.118, 4.524, 10.502], [6.971, 1.52, 6.651], [10.657, 2.415, 1.466], [10.032, 7.938, 4.737], [6.808, 8.953, 4.687], [4.185, 3.658, 7.661], [5.103, 1.163, 10.211], [9.665, 4.827, 7.013], [1.329, 0.271, 10.247], [2.457, 7.753, 10.692], [9.5, 9.624, 2.356], [1.276, 5.445, 4.808], [4.615, 9.218, 2.193], [10.366, 10.357, 7.379], [3.298, 0.222, 7.441], [3.05, 2.913, 2.181], [6.5, 1.222, 2.702], [4.72, 3.84, 4.608], [6.916, 5.882, 5.58], [2.237, 8.678, 5.332], [1.461, 1.919, 5.307]], "O": [[2.726, 1.494, 3.709], [1.979, 1.374, 1.303], [8.004, 3.952, 9.43], [2.682, 6.707, 6.085], [9.56, 7.646, 2.733], [6.12, 7.942, 2.926], [7.8, 5.401, 1.961], [8.256, 6.724, 10.273], [6.098, 5.032, 0.19], [7.935, 0.049, 1.837], [5.726, 7.612, 5.839], [4.146, 4.825, 1.885], [10.479, 6.253, 5.897], [2.109, 0.001, 5.673], [0.212, 1.987, 3.543], [7.499, 1.647, 4.639], [10.722, 5.025, 3.314], [0.325, 8.834, 6.284], [8.119, 7.334, 5.07], [3.326, 7.833, 8.988], [5.288, 2.894, 9.047], [3.311, 0.439, 9.567], [3.714, 9.088, 6.737], [2.688, 3.919, 8.984], [9.866, 4.24, 0.552], [2.536, 5.751, 10.591], [5.431, 2.694, 6.13], [4.966, 0.259, 1.392], [4.379, 7.515, 1.052], [10.707, 0.209, 1.325], [0.329, 6.703, 0.452], [1.396, 0.099, 8.128], [8.514, 2.871, 6.933], [3.221, 9.248, 3.633], [8.829, 9.024, 8.29], [0.295, 3.716, 5.651], [10.536, 6.014, 8.667], [5.07, 2.6, 3.136], [0.902, 8.933, 9.894], [2.943, 2.216, 6.767], [8.935, 1.955, 0.17], [8.688, 9.58, 4.24], [6.131, 7.681, 8.449], [8.425, 4.586, 5.077], [7.801, 5.672, 7.388], [6.516, 2.126, 0.777], [4.903, 5.129, 6.31], [8.65, 2.811, 2.532], [6.486, 10.208, 10.086], [2.582, 9.528, 1.126], [4.812, 5.479, 8.725], [7.068, 10.202, 6.298], [1.462, 3.84, 1.365], [10.355, 1.128, 6.104], [7.91, 0.855, 8.434], [0.399, 9.628, 3.65], [1.206, 7.316, 4.101], [5.888, 5.274, 3.903], [10.091, 0.321, 9.346], [0.002, 3.647, 8.239], [9.146, 9.029, 0.408], [2.749, 4.012, 4.324], [3.968, 2.644, 0.43], [5.757, 10.357, 3.691], [0.577, 2.304, 10.172], [5.343, 0.446, 7.914]], "Zr": [[9.94, 7.692, 9.679], [9.386, 2.374, 8.918], [0.911, 4.563, 9.976], [5.777, 6.108, 2.022], [1.831, 10.654, 2.73], [9.208, 2.809, 4.533]]}}, "run_times": ["melt and quench on the learned potential PET-MAD-S 1.6 (with VASP's single points, to correct its pressure), 6 runs (99 to 102 atoms): 6,757 to 12,767 s each on 4 vCPUs (AMD EPYC).", "r²SCAN+rVV10 relaxation in VASP, 6 runs (99 to 102 atoms): 254 to 816 s each on 16 vCPUs (AMD EPYC, Intel Xeon).", "r²SCAN response to a field in VASP, 4 runs (99 atoms): 890 to 2,218 s each on 16 vCPUs (AMD EPYC, Intel Xeon).", "r²SCAN+rVV10 force constants in VASP, 4 runs (99 atoms): 516 to 883 s each on 16 vCPUs (AMD EPYC).", "r²SCAN+rVV10 elastic constants in VASP, 6 runs (99 to 102 atoms): 787 to 1,489 s each on 16 vCPUs (AMD EPYC, Intel Xeon).", "HSE06 levels in VASP, 4 runs (99 atoms): 215 to 330 s each on 16 vCPUs (AMD EPYC, Intel Xeon).", "r²SCAN optical spectrum in VASP, 4 runs (99 atoms): 540 to 811 s each on 16 vCPUs (AMD EPYC, Intel Xeon)."]}